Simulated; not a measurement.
{"formula": "K4Y3ThS8", "space_group": "R-3m", "property": "relaxed structure and formation energy", "method": {"name": "r²SCAN+rVV10", "program": "our DFT code"}, "notes": ["A learned potential took the relaxation's first steps, and DFT finished it. No distortion of lower symmetry was looked for, except any that an order of spins or orbitals brings, so the crystal may be unstable against one.", "The values with spin–orbit coupling rest on a further run, with no atom moved. All the others leave it out. In our tests on ThN and ThTe, the coupling raised the formation energy by 0.01 eV per atom in our DFT code, but by 0.06 and 0.03 in VASP.", "The hull is built from a list of measured and predicted phases of these elements, in the same method. Most of those were relaxed by a learned potential and then loosely by DFT, which in a few left the potential's cell as it was.", "In our tests the cohesive energies of 22 transition metals missed by 0.4 eV per atom on average, and a compound carries its elements' errors in proportion.", "In our tests the cohesive energies of Th to Cm missed by up to 1 eV per atom.", "The states at the Fermi level are averaged over about 0.1 eV.", "A label such as K1 counts that element's sites, in the structure's order.", "The formation energy is relative to bcc K, hcp Y (ferromagnetic in r²SCAN+rVV10, unlike the real metal; the moments lower that metal by about 40 meV per Y atom), fcc Th and orthorhombic S₈.", "Our list of phases has no other structure of this formula, so none was compared.", "Thorium has no stable isotope, so this crystal is radioactive."], "values": {"formation_energy_eV_per_atom": -2.131, "energy_above_hull_meV_per_atom": 25, "cohesive_energy_eV_per_atom": 5.11, "band_gap_eV": 0.0, "states_at_fermi_level_per_eV_per_atom": 0.3, "unenhanced_sommerfeld_coefficient_mJ_per_K2_per_mol_of_atoms": 0.7, "density_g_per_cm3": 3.67, "volume_Å3_per_atom": 25.78, "magnetic_order": "none", "formation_energy_with_spin_orbit_eV_per_atom": -2.131, "band_gap_with_spin_orbit_eV": 0.0, "states_at_fermi_level_with_spin_orbit_per_eV_per_atom": 0.29, "dimensions_of_bonding": 3, "is_polar": false, "nearest_neighbours_Å": {"Y–S": 2.77, "Th–S": 2.81, "K–S": 3.14}, "neighbours": {"K1": "6 S at 3.14 Å [KS₆ octahedron, angles 79 to 101°]", "K2": "6 S (4 at 3.16 and 2 at 3.17 Å) [KS₆ octahedron, angles 79 to 101°]", "Y": "6 S (2 at 2.77 and 4 at 2.78 Å) [YS₆ octahedron, angles 86 to 94°]", "Th": "6 S at 2.81 Å [ThS₆ octahedron, angles 87 to 93°]", "S1": "3 Y at 2.77 Å and 3 K at 3.17 Å", "S2": "2 Y at 2.78 Å, 1 Th at 2.81 Å and 3 K (1 at 3.14 and 2 at 3.16 Å)"}, "lowest_mixture_of_other_formulas": [{"formula": "KYS2", "space_group": "R-3m", "share_of_atoms": 0.75, "formation_energy_eV_per_atom": -2.206, "structure_is_from": "the Materials Project"}, {"formula": "K2ThS3", "space_group": "C2/m", "share_of_atoms": 0.188, "formation_energy_eV_per_atom": -1.986, "structure_is_from": "Alexandria"}, {"formula": "ThS", "space_group": "Fm-3m", "share_of_atoms": 0.062, "formation_energy_eV_per_atom": -2.076, "structure_is_from": "the Materials Project"}], "energy_above_that_mixture_meV_per_atom": 25}, "structure": {"cell": {"a": 8.088, "c": 21.84}, "sites": [["K", "3a", 0, 0, 0], ["K", "9e", 0.5, 0, 0], ["Y", "9d", 0.5, 0, 0.5], ["Th", "3b", 0, 0, 0.5], ["S", "6c", 0, 0, 0.2349], ["S", "18h", 0.165, 0.835, 0.097]], "relaxed_in": "r²SCAN+rVV10", "before_relaxation": {"source": "a calculated one from the Alexandria database", "space_group": "R-3m", "cell": {"a": 8.142, "c": 22.181}, "sites": [["K", "3a", 0, 0, 0], ["K", "9e", 0.5, 0, 0], ["Y", "9d", 0.5, 0, 0.5], ["Th", "3b", 0, 0, 0.5], ["S", "6c", 0, 0, 0.2342], ["S", "18h", 0.1656, 0.8344, 0.098]]}}, "notes_on_the_results": {"notes": ["Through its 6 S, Y shares edges with 4 Y and 2 Th. Through its 6 S, Th shares edges with 6 Y. That count leaves out K.", "No lower state came from starting with parallel spins.", "Its Fermi level lies about 0.4 eV above a gap of about 2.7 eV, with 1 electron between them for every 16 atoms."], "on_the_method": {"known_error": "On compounds with a large volume per atom in our tests, it missed measured formation enthalpies by 0.06 eV per atom and volumes by 1.7% on average. Its competing phases and elements may have used any of our builds. Put on one zero, their energies agreed within 0.13 meV per atom in nine of ten, but about one magnetic run in fifty ended in another state."}}, "run_times": {"relaxation_and_ground_state": ["The learned potential PET-MAD, first guess at the structure, which DFT may not use (16 atoms): 12 s on 4 vCPUs (AMD EPYC).", "Our DFT code, r²SCAN+rVV10 single point, 2 runs (16 atoms): 13 s (108 k-points, light settings) and 42 s (25 k-points, spin-polarised) on 4 vCPUs (Intel Xeon).", "Our DFT code, r²SCAN+rVV10 single point, 3 runs (16 atoms): from 6 s (108 k-points, spin-polarised, light settings) to 26 s (675 k-points) on 16 vCPUs (Intel Xeon), summing to 45 s.", "Our DFT code, r²SCAN+rVV10 relaxation (16 atoms, 98 k-points, 5 steps): 15 s on 16 vCPUs (Intel Xeon).", "Our DFT code, r²SCAN+rVV10 single point with band energies (16 atoms, 5×5×5 k-mesh, bands at 65 k-points): 16 s on 16 vCPUs (Intel Xeon).", "Our DFT code, r²SCAN+rVV10 single point with density of states (16 atoms, 4×4×4 k-mesh, 8×8×8 k-mesh for the density of states): 14 s on 16 vCPUs (Intel Xeon).", "Our DFT code, r²SCAN+rVV10+SOC single point with density of states (16 atoms, 4×4×4 k-mesh, 8×8×8 k-mesh for the density of states): 2.1 min on 16 vCPUs (Intel Xeon).", "Together these used 62 vCPU-minutes."]}}